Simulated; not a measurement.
{"material": "amorphous SiO₂/largely crystalline HfO₂ with an oxide layer of 75% Ge and 25% Sr", "family": "dipole layers between amorphous silica and largely crystalline hafnia", "design": {"dopant": "Ge", "codopant": "Sr", "share": 25}, "added_cations_1e14_per_cm2": {"Ge": 5.44, "Sr": 1.81}, "method": "Learned potentials made this structure. NEP89 quenched the two films, and PET-MAD relaxed them, and then, with every mass set to 25 u, melted the middle of the stack at 5000 K, held it at 3200 K for 4.5 ps, cooled it to 1400 K in 9 ps and then to 100 K, and relaxed it. r²SCAN at 500 eV (PAW, Γ point, dipole correction) then relaxed it for up to 12 steps, towards 0.12 eV/Å. Atoms tagged 0 stayed where the potentials put them, and those tagged 2 moved as one body. The undoped stacks' and crystalline oxides' values were calculated beforehand in the DFT code, with the same PAW files. A threshold shift is the vacuum step of a blank, which is the same stack with a layer of HfO₂, less this stack's.", "check_against_measurements": "This method missed its check: for six elements, differences between mean shifts were 0.32 V off, where 0.25 was allowed and predicting no change gives 0.44. That supports a large change's direction, and not its size. The other quantities are unchecked. No measured shift was compared for Ge. Measured with Sr alone, in other stacks: the most negative of five caps of unknown dose (Kirsch et al., Applied Physics Letters, 2008), whose shifts were 0.25 to 0.6 V in size (Sivasubramani et al., VLSI Symposium 2007).", "limits": "There is no silicon channel, gate metal or fixed charge, and the layer was put at the interface by hand. The potentials have no explicit long-range electrostatics. PET-MAD's energies favour large dipoles more than r²SCAN's do, so it probably exaggerates differences between layers. The slab's free faces can set its gap. The melt's height is fixed by an assumed volume for each oxide, which the added thickness mostly repeats.", "note": "This is one small glass. Its step scatters from glass to glass by 0.6 to 1.2 V, depending on the layer, so only the mean of many is a prediction. A state's shares are as the DFT code divides it among the atoms, and another division would give other shares.", "zero_of_the_shifts": "The blank only adds HfO₂ to HfO₂, which should shift nothing, yet its vacuum step lies 0.26 ± 0.05 V from that of the stack with no layer, for an unknown cause. So the zero of these shifts is unsure by about that much, and those from the blank were mostly more negative than the measured ones.", "threshold_shift_of_all_cells_V": {"mean": -0.5, "standard_error": 0.07, "cells": 128, "mean_from_the_stack_with_no_layer": -0.235}, "r2SCAN": {"vacuum_step_hafnia_less_silica_eV": -1.826, "slab_gap_eV": 2.933, "highest_filled_state_shares": {"O": 0.94, "Si": 0.05, "Hf": 0.0, "Ge": 0.0, "Sr": 0.01}, "lowest_empty_state_shares": {"O": 0.58, "Si": 0.03, "Hf": 0.21, "Ge": 0.16, "Sr": 0.02}, "threshold_shift_V": 0.772, "largest_force_left_eV_per_angstrom": 0.065, "dopants": {"Ge": {"effective_coordination_number": 4.13, "oxygen_bond_angstrom": 1.768, "share_of_its_oxygens_on_Si": 0.43, "share_of_its_oxygens_on_Hf": 0.43}, "Sr": {"effective_coordination_number": 5.72, "oxygen_bond_angstrom": 2.582, "share_of_its_oxygens_on_Si": 0.62, "share_of_its_oxygens_on_Hf": 0.38}}, "Si_O_Si_bridges": 41, "oxygens_on_one_Si": 15, "O_O_bonds": 0}, "structure_from_the_learned_potentials": {"cell_angstrom": [10.5, 10.5, 29.0], "elements": "O Si O O O Si Si Si Si O O Si O O Si O O Si O O O Si O O O O O Si Si Si O O O O O Si O Si O Si O O O Si Si O O O Si Si O O Si O Si O O O O O O Si O O Si O O O O O O Si Hf O O Hf O Hf O Hf O O Hf O Hf O O O O O Hf Hf Hf O O Hf O O O Hf O Hf O Hf O O O O Hf Hf Hf Hf O Hf O O O Hf O O O O O Hf O Hf O O O O Hf O O O O Hf O O O O O Hf O O Ge O Ge O O O O O Sr Sr O O Ge O O Ge O Ge Ge O O O", "tags": "0001011010000111101011011110001101000101110000011001111010000110010101112222112111222211111122212211222211112211122221122121221111122111212222111111111111111111111111", "positions_angstrom": [[9.705, 2.914, 5.197], [5.353, 4.503, 6.607], [2.316, 9.972, 5.721], [5.985, 3.662, 10.504], [0.91, 6.389, 7.537], [8.926, 1.224, 12.804], [4.558, 9.182, 11.229], [0.956, 6.766, 5.938], [3.143, 6.083, 13.682], [6.154, 0.969, 7.803], [7.594, 1.298, 5.635], [10.492, 2.656, 8.347], [0.578, 3.699, 7.251], [5.244, 10.035, 10.021], [4.697, 2.73, 10.847], [1.407, 7.255, 9.84], [1.612, 10.066, 10.266], [9.18, 1.547, 5.973], [3.265, 8.371, 10.824], [6.654, 5.392, 6.228], [2.189, 4.911, 9.516], [1.589, 8.552, 10.93], [1.204, 1.643, 8.725], [10.342, 8.324, 11.026], [5.617, 8.114, 11.793], [1.617, 3.284, 17.881], [10.128, 2.056, 12.07], [7.882, 5.614, 7.234], [3.874, 9.891, 6.258], [2.011, 6.292, 8.723], [9.761, 5.633, 13.884], [6.497, 6.161, 10.16], [5.508, 2.968, 6.09], [1.824, 5.704, 14.547], [10.183, 0.298, 5.624], [0.75, 9.684, 6.187], [4.953, 0.424, 5.555], [6.862, 7.275, 11.297], [9.308, 1.839, 7.572], [2.334, 4.71, 11.14], [9.6, 10.469, 9.75], [5.005, 1.947, 12.197], [0.666, 5.363, 5.115], [6.073, 1.426, 6.237], [3.725, 6.947, 6.42], [9.153, 5.271, 6.389], [5.13, 4.514, 8.228], [3.38, 3.534, 11.257], [10.064, 3.466, 11.287], [10.303, 4.247, 5.93], [4.221, 5.457, 5.963], [9.975, 3.384, 9.674], [0.651, 0.124, 9.134], [8.217, 4.193, 18.286], [6.312, 4.741, 9.356], [3.804, 10.355, 7.822], [0.694, 3.252, 15.13], [2.442, 7.147, 5.484], [4.506, 8.368, 6.183], [0.769, 9.697, 7.82], [0.193, 8.203, 5.721], [9.177, 9.403, 10.941], [8.817, 4.465, 11.57], [7.91, 7.113, 7.884], [4.909, 0.551, 8.772], [2.797, 5.936, 12.084], [7.689, 4.542, 8.455], [4.351, 1.86, 9.534], [3.37, 6.848, 8.017], [4.148, 10.029, 12.617], [7.916, 8.372, 10.647], [9.202, 5.485, 17.973], [0.923, 6.606, 23.447], [0.915, 2.604, 21.879], [0.923, 5.129, 22.063], [4.421, 1.352, 23.459], [6.022, 9.183, 20.068], [2.395, 10.437, 18.657], [2.673, 5.455, 23.879], [7.9, 2.722, 19.716], [2.72, 3.848, 20.185], [6.243, 0.525, 14.258], [6.17, 4.015, 22.353], [6.173, 0.203, 23.885], [0.919, 1.348, 23.458], [7.919, 10.382, 22.064], [6.33, 3.94, 20.183], [0.961, 8.721, 18.152], [2.638, 9.014, 20.232], [7.469, 4.008, 14.188], [2.646, 9.275, 13.998], [4.433, 2.361, 19.807], [7.922, 6.604, 23.449], [4.418, 7.852, 21.871], [0.921, 10.384, 22.057], [6.201, 5.211, 18.422], [2.67, 2.645, 23.833], [7.916, 2.605, 21.873], [9.952, 5.347, 16.562], [1.023, 2.554, 19.749], [6.174, 7.895, 23.827], [7.92, 1.353, 23.457], [4.422, 10.38, 22.07], [2.671, 4.013, 22.357], [7.672, 9.253, 18.07], [7.847, 1.415, 18.184], [2.709, 1.329, 20.08], [1.963, 6.272, 17.138], [6.171, 9.267, 22.355], [9.67, 9.269, 22.343], [2.206, 2.4, 16.022], [2.928, 4.906, 18.305], [2.591, 6.455, 19.79], [4.422, 6.6, 23.454], [2.665, 7.898, 23.824], [9.664, 2.649, 23.835], [7.917, 7.855, 21.864], [0.822, 7.54, 19.815], [3.475, 3.952, 16.198], [9.672, 5.46, 23.877], [4.42, 5.128, 22.064], [1.528, 8.833, 12.579], [9.672, 7.9, 23.814], [4.263, 7.634, 19.654], [4.418, 2.601, 21.874], [2.67, 9.266, 22.349], [6.143, 6.687, 19.893], [5.459, 2.676, 14.852], [0.455, 0.809, 19.092], [6.232, 1.399, 20.141], [7.747, 7.976, 19.602], [9.672, 0.205, 23.875], [6.171, 5.453, 23.877], [7.981, 6.587, 18.086], [4.416, 0.786, 18.308], [6.319, 0.152, 18.604], [2.666, 0.203, 23.878], [3.598, 7.579, 14.095], [7.921, 5.132, 22.062], [0.923, 7.854, 21.86], [6.168, 2.646, 23.828], [9.669, 4.017, 22.358], [1.788, 0.694, 16.873], [9.734, 3.392, 20.247], [8.292, 5.099, 13.135], [7.562, 1.984, 12.384], [5.016, 4.314, 15.366], [1.552, 8.754, 15.571], [3.176, 0.946, 14.523], [9.609, 8.651, 20.204], [8.778, 1.414, 14.452], [10.242, 5.995, 19.129], [9.683, 0.024, 17.183], [9.448, 6.555, 9.549], [4.426, 5.117, 13.934], [4.651, 3.74, 18.395], [7.092, 2.201, 14.119], [0.896, 4.262, 11.696], [4.482, 6.274, 18.138], [4.7, 0.994, 13.598], [3.545, 8.72, 17.826], [0.331, 4.969, 15.079], [2.138, 7.96, 16.986], [6.145, 5.057, 16.405], [7.481, 6.543, 12.603], [8.979, 10.188, 12.336]]}, "structure_after_r2SCAN": {"cell_angstrom": [10.5, 10.5, 29.0], "elements": "O Si O O O Si Si Si Si O O Si O O Si O O Si O O O Si O O O O O Si Si Si O O O O O Si O Si O Si O O O Si Si O O O Si Si O O Si O Si O O O O O O Si O O Si O O O O O O Si Hf O O Hf O Hf O Hf O O Hf O Hf O O O O O Hf Hf Hf O O Hf O O O Hf O Hf O Hf O O O O Hf Hf Hf Hf O Hf O O O Hf O O O O O Hf O Hf O O O O Hf O O O O Hf O O O O O Hf O O Ge O Ge O O O O O Sr Sr O O Ge O O Ge O Ge Ge O O O", "tags": "0001011010000111101011011110001101000101110000011001111010000110010101112222112111222211111122212211222211112211122221122121221111122111212222111111111111111111111111", "positions_angstrom": [[9.705, 2.914, 5.197], [5.353, 4.503, 6.607], [2.316, 9.972, 5.721], [6.002, 3.65, 10.492], [0.91, 6.389, 7.537], [8.974, 1.244, 12.759], [4.59, 9.173, 11.208], [0.956, 6.766, 5.938], [3.228, 6.095, 13.649], [6.154, 0.969, 7.803], [7.594, 1.298, 5.635], [10.492, 2.656, 8.347], [0.578, 3.699, 7.251], [5.275, 10.042, 10.015], [4.717, 2.724, 10.835], [1.423, 7.251, 9.85], [1.628, 10.076, 10.267], [9.18, 1.547, 5.973], [3.293, 8.383, 10.786], [6.654, 5.392, 6.228], [2.209, 4.913, 9.513], [1.616, 8.557, 10.925], [1.204, 1.643, 8.725], [10.371, 8.336, 11.037], [5.638, 8.095, 11.771], [1.732, 3.228, 17.86], [10.189, 2.058, 12.033], [7.882, 5.614, 7.234], [3.874, 9.891, 6.258], [2.011, 6.292, 8.723], [9.839, 5.644, 13.874], [6.522, 6.144, 10.17], [5.508, 2.968, 6.09], [1.912, 5.711, 14.513], [10.183, 0.298, 5.624], [0.75, 9.684, 6.187], [4.953, 0.424, 5.555], [6.892, 7.27, 11.29], [9.308, 1.839, 7.572], [2.381, 4.721, 11.131], [9.618, 10.467, 9.741], [5.045, 1.933, 12.171], [0.666, 5.363, 5.115], [6.073, 1.426, 6.237], [3.725, 6.947, 6.42], [9.153, 5.271, 6.389], [5.13, 4.514, 8.228], [3.415, 3.537, 11.267], [10.121, 3.484, 11.278], [10.303, 4.247, 5.93], [4.221, 5.457, 5.963], [10.007, 3.415, 9.667], [0.667, 0.124, 9.131], [8.348, 4.147, 18.272], [6.318, 4.733, 9.352], [3.804, 10.355, 7.822], [0.791, 3.243, 15.087], [2.442, 7.147, 5.484], [4.506, 8.368, 6.183], [0.769, 9.697, 7.82], [0.193, 8.203, 5.721], [9.2, 9.404, 10.931], [8.878, 4.482, 11.567], [7.91, 7.113, 7.884], [4.909, 0.551, 8.772], [2.873, 5.95, 12.056], [7.689, 4.542, 8.455], [4.339, 1.856, 9.528], [3.37, 6.848, 8.017], [4.201, 10.01, 12.603], [7.945, 8.367, 10.643], [9.326, 5.442, 17.953], [1.07, 6.552, 23.42], [1.061, 2.549, 21.852], [1.07, 5.075, 22.037], [4.568, 1.298, 23.433], [6.177, 9.131, 20.056], [2.541, 10.389, 18.62], [2.819, 5.401, 23.853], [8.044, 2.669, 19.689], [2.853, 3.791, 20.163], [6.324, 0.521, 14.205], [6.317, 3.961, 22.326], [6.32, 0.149, 23.859], [1.066, 1.294, 23.432], [8.066, 10.328, 22.038], [6.458, 3.877, 20.152], [1.097, 8.668, 18.137], [2.782, 8.968, 20.201], [7.538, 4.016, 14.155], [2.714, 9.275, 13.994], [4.581, 2.301, 19.782], [8.068, 6.55, 23.423], [4.564, 7.798, 21.845], [1.068, 10.33, 22.031], [6.325, 5.158, 18.397], [2.816, 2.591, 23.807], [8.063, 2.551, 21.847], [10.06, 5.316, 16.535], [1.163, 2.486, 19.726], [6.32, 7.84, 23.8], [8.067, 1.299, 23.431], [4.569, 10.326, 22.044], [2.818, 3.959, 22.331], [7.82, 9.196, 18.063], [8.011, 1.349, 18.177], [2.854, 1.276, 20.051], [2.063, 6.215, 17.132], [6.317, 9.212, 22.328], [9.817, 9.215, 22.317], [2.287, 2.375, 15.996], [3.048, 4.852, 18.291], [2.725, 6.409, 19.774], [4.568, 6.545, 23.428], [2.811, 7.843, 23.798], [9.81, 2.595, 23.809], [8.063, 7.8, 21.838], [0.96, 7.49, 19.795], [3.563, 3.919, 16.167], [9.819, 5.406, 23.851], [4.567, 5.074, 22.038], [1.593, 8.824, 12.58], [9.818, 7.846, 23.788], [4.394, 7.585, 19.624], [4.564, 2.547, 21.848], [2.816, 9.212, 22.323], [6.278, 6.639, 19.851], [5.535, 2.677, 14.81], [0.61, 0.745, 19.059], [6.381, 1.345, 20.117], [7.894, 7.919, 19.577], [9.819, 0.151, 23.848], [6.318, 5.399, 23.851], [8.109, 6.541, 18.053], [4.561, 0.719, 18.295], [6.471, 0.096, 18.586], [2.813, 0.149, 23.852], [3.682, 7.593, 14.05], [8.067, 5.078, 22.035], [1.07, 7.8, 21.834], [6.315, 2.592, 23.802], [9.816, 3.963, 22.332], [1.916, 0.645, 16.83], [9.877, 3.331, 20.221], [8.363, 5.122, 13.128], [7.615, 2.009, 12.334], [5.095, 4.307, 15.338], [1.635, 8.688, 15.556], [3.256, 0.939, 14.503], [9.754, 8.602, 20.184], [8.838, 1.443, 14.404], [10.364, 5.944, 19.116], [9.834, -0.071, 17.148], [9.452, 6.537, 9.562], [4.515, 5.139, 13.919], [4.776, 3.676, 18.365], [7.154, 2.215, 14.072], [0.948, 4.277, 11.704], [4.596, 6.208, 18.131], [4.772, 0.973, 13.567], [3.67, 8.65, 17.787], [0.428, 4.962, 15.044], [2.252, 7.9, 16.958], [6.236, 5.021, 16.383], [7.545, 6.562, 12.594], [9.003, 10.199, 12.32]]}, "run_times": ["melt and quench of 2 cells with the learned potential PET-MAD, 64 runs (166 atoms): 2,012 to 7,295 s each on 4 vCPUs (AMD EPYC, Intel Xeon).", "r²SCAN relaxation, 128 runs (166 atoms): 103 to 1,021 s each on 16 vCPUs (AMD EPYC, Intel Xeon).", "HSE06 single point, 4 runs (166 atoms): 735 to 802 s each on 16 vCPUs (AMD EPYC, Intel Xeon)."]}